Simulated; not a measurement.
{"formula": "BaPdSb", "space_group": "P-6m2", "property": "relaxed structure and formation energy", "method": {"name": "r²SCAN+rVV10", "program": "dft", "known_error": "On compounds with a large volume per atom in our tests, it missed measured formation enthalpies by 0.06 eV per atom and volumes by 1.7% on average. Its competing phases and elements may have used one too. Put on one zero, their energies agreed within 0.13 meV per atom in nine of ten, but about one magnetic run in fifty ended in another state."}, "notes": ["A learned potential took the relaxation's first steps, and DFT finished it. No distortion of lower symmetry was looked for, except any that an order of spins or orbitals brings, so the crystal may be unstable against one.", "The values with spin–orbit coupling rest on a further run, with no atom moved. All the others leave it out.", "The hull is built from a list of measured and predicted phases of these elements, in the same method. Most of those were relaxed by a learned potential and then loosely by DFT, which in a few left the potential's cell as it was.", "In our tests the cohesive energies of 22 transition metals missed by 0.4 eV per atom on average, and a compound carries its elements' errors in proportion.", "The states at the Fermi level are averaged over about 0.1 eV.", "The formation energy is relative to bcc Ba, fcc Pd (ferromagnetic in r²SCAN+rVV10, unlike the real metal; the moments lower that metal by about 10 meV per Pd atom) and rhombohedral Sb."], "values": {"formation_energy_eV_per_atom": -1.019, "energy_above_hull_meV_per_atom": 0, "cohesive_energy_eV_per_atom": 4.18, "band_gap_eV": 0.0, "states_at_fermi_level_per_eV_per_atom": 0.55, "unenhanced_sommerfeld_coefficient_mJ_per_K2_per_mol_of_atoms": 1.3, "density_g_per_cm3": 6.82, "volume_Å3_per_atom": 29.65, "magnetic_order": "none", "formation_energy_with_spin_orbit_eV_per_atom": -1.017, "band_gap_with_spin_orbit_eV": 0.0, "states_at_fermi_level_with_spin_orbit_per_eV_per_atom": 0.59, "dimensions_of_bonding": 3, "is_polar": false, "nearest_neighbours_Å": {"Pd–Sb": 2.64, "Ba–Pd": 3.6}, "neighbours": {"Ba": "6 Pd at 3.60 Å and 6 Sb at 3.60 Å", "Pd": "3 Sb at 2.64 Å and 6 Ba at 3.60 Å", "Sb": "3 Pd at 2.64 Å and 6 Ba at 3.60 Å"}, "lowest_mixture_of_other_formulas": [{"formula": "Ba3Pd4Sb4", "space_group": "C2/m", "share_of_atoms": 0.524, "formation_energy_eV_per_atom": -0.958, "structure_is_from": "Alexandria"}, {"formula": "Ba3PdSb2", "space_group": "Pnma", "share_of_atoms": 0.286, "formation_energy_eV_per_atom": -1.168, "structure_is_from": "Alexandria"}, {"formula": "BaPd2Sb", "space_group": "Pnma", "share_of_atoms": 0.191, "formation_energy_eV_per_atom": -0.827, "structure_is_from": "Alexandria"}], "energy_above_that_mixture_meV_per_atom": -27}, "structure": {"cell": {"a": 4.577, "c": 4.903}, "sites": [["Ba", "1a", 0, 0, 0], ["Pd", "1d", "1/3", "2/3", 0.5], ["Sb", "1f", "2/3", "1/3", 0.5]], "relaxed_in": "r²SCAN+rVV10", "before_relaxation": {"source": "a calculated one, made by putting other elements into a structure from the Materials Project or the Crystallography Open Database and relaxing it with the learned potential PET-OMat", "space_group": "P-6m2", "cell": {"a": 4.638, "c": 4.948}, "sites": [["Ba", "1a", 0, 0, 0], ["Pd", "1d", "1/3", "2/3", 0.5], ["Sb", "1f", "2/3", "1/3", 0.5]]}}, "notes_on_the_results": {"notes": ["Learned potentials relaxed some other structures of this formula and put them higher, and DFT didn't calculate them. The nearest are in space groups P2_1/c and Pnma, and are estimated to lie about 60 and 60 meV per atom higher.", "The relaxed crystal is itself among the listed phases, one built by analogy with a form of BaPtSb.", "No lower state came from starting with parallel spins."]}, "run_times": {"relaxation_and_ground_state": ["r²SCAN+rVV10 single point, 4 runs (3 atoms): from 5 s (448 k-points, light settings) to 9 s (448 k-points, spin-polarised, light settings) on 4 vCPUs (AMD EPYC), summing to 29 s.", "r²SCAN+rVV10 relaxation (3 atoms, 8×8×8 k-mesh, 5 steps): 17 s on 4 vCPUs (AMD EPYC).", "r²SCAN+rVV10 relaxation (3 atoms, 3,150 k-points, 4 steps): 12 s on 16 vCPUs (AMD EPYC).", "r²SCAN+rVV10 single point with band energies (3 atoms, 648 k-points, bands at 200 k-points): 22 s on 4 vCPUs (AMD EPYC).", "r²SCAN+rVV10 single point with density of states (3 atoms, 2,028 k-points): 22 s on 4 vCPUs (AMD EPYC).", "r²SCAN+rVV10+SOC single point with density of states (3 atoms, 2,028 k-points): 23 s on 16 vCPUs (AMD EPYC).", "Together these used 15 vCPU-minutes."]}}